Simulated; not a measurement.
{"formula": "Bi17W3O33", "space_group": "P1", "property": "Bader charges", "method": {"name": "r²SCAN+U (U = 3 eV on W), with Bader's analysis of the density", "program": "our DFT code", "known_error": "In our tests on over 100 crystals, our DFT code's and VASP's mean charges of an element differed by 0.01 e in the median, and by about 0.3 e at most, in perchlorates, where our DFT code's match a calculation with all the electrons."}, "notes": ["Sites are numbered by element in the order of the structure's list, and are given only where an element's atoms differ by 0.05 e or more.", "A Bader charge is not an oxidation state: in a salt it's usually smaller, and in an alloy it also counts how the atoms share the space.", "Our own script averages the atoms' charges, and gives any maximum of the density on a bond between two like atoms of a non-metal or metalloid to those atoms.", "The values leave out spin–orbit coupling.", "The remaining notes are on the crystal's structure and ground state.", "The gap in r²SCAN+U may be too narrow, but a U on Mo or W can also open a gap in a crystal that is really a metal.", "The magnetic orders were compared without spin–orbit coupling, which is strong on W, and can change which is lowest.", "r²SCAN+U can choose the wrong magnetic order, or give one to a crystal that really has none.", "A U can give moments to a compound with one d electron that really has none, as it does the metal SrVO₃, and VO₂, whose ions really pair."], "caution": "The crystal's structure or ground state is in some doubt; see the notes after the results.", "structure": {"cell": {"a": 10.25, "b": 10.488, "c": 10.28, "alpha": 108.45, "beta": 101.93, "gamma": 116.67}, "sites": [["Bi", "1a", 0, 0, 0], ["Bi", "1a", 0.0059, 0.3335, 0.9227], ["Bi", "1a", 0.0441, 0.7053, 0.8195], ["Bi", "1a", 0.1975, 0.3825, 0.6352], ["Bi", "1a", 0.2424, 0.7529, 0.5219], ["Bi", "1a", 0.312, 0.1063, 0.4223], ["Bi", "1a", 0.3277, 0.447, 0.328], ["Bi", "1a", 0.4271, 0.1508, 0.1236], ["Bi", "1a", 0.4942, 0.5274, 0.0449], ["Bi", "1a", 0.5431, 0.8505, 0.9191], ["Bi", "1a", 0.586, 0.1985, 0.8096], ["Bi", "1a", 0.6149, 0.5613, 0.705], ["Bi", "1a", 0.6901, 0.9189, 0.6334], ["Bi", "1a", 0.7297, 0.2649, 0.5251], ["Bi", "1a", 0.7598, 0.5897, 0.4041], ["Bi", "1a", 0.8267, 0.9567, 0.2839], ["Bi", "1a", 0.9022, 0.6382, 0.1134], ["W", "1a", 0.1243, 0.0668, 0.7073], ["W", "1a", 0.4237, 0.818, 0.2377], ["W", "1a", 0.9085, 0.296, 0.2127], ["O", "1a", -0.0429, 0.8524, 0.6022], ["O", "1a", 0.0677, 0.2859, 0.1164], ["O", "1a", 0.0315, 0.5172, 0.3039], ["O", "1a", 0.2378, 0.3052, 0.8091], ["O", "1a", 0.2343, 0.1188, 0.1895], ["O", "1a", 0.205, 0.0809, 0.8945], ["O", "1a", 0.2762, 0.0528, 0.6518], ["O", "1a", 0.3259, 0.8547, 0.3835], ["O", "1a", 0.3147, 0.8466, 0.1041], ["O", "1a", 0.3695, 0.6131, 0.2226], ["O", "1a", 0.3537, 0.3505, 0.5362], ["O", "1a", 0.3326, 0.6118, 0.5219], ["O", "1a", 0.4519, 0.5916, 0.8204], ["O", "1a", 0.5041, 0.9413, 0.7054], ["O", "1a", 0.5126, 0.3971, 0.1967], ["O", "1a", 0.5094, 0.1963, 0.3561], ["O", "1a", 0.5513, 0.2447, 0.6172], ["O", "1a", 0.5574, 0.7906, 0.1154], ["O", "1a", 0.6303, 0.9852, 0.3914], ["O", "1a", 0.6017, 0.6072, 0.5005], ["O", "1a", 0.663, 0.4947, 0.9574], ["O", "1a", 0.6904, 0.8259, 0.7992], ["O", "1a", 0.7321, 0.711, 0.2704], ["O", "1a", 0.7354, 0.2729, 0.2468], ["O", "1a", 0.788, 0.0449, 0.094], ["O", "1a", 0.7666, 0.1956, 0.7259], ["O", "1a", 0.8178, 0.5297, 0.6212], ["O", "1a", 0.8245, 0.2929, 0.0134], ["O", "1a", 1.0502, 1.1084, 0.54], ["O", "1a", 0.9179, 0.8524, 0.1248], ["O", "1a", 0.9476, 0.0887, 0.7885], ["O", "1a", 1.0163, 0.2751, 0.3618], ["O", "1a", 0.9589, 0.5639, 0.9295]], "relaxed_in": "r²SCAN+U (U = 3 eV on W)", "starting_structure": "a calculated one from the Materials Project"}, "values": {"mean_charges_e": {"Bi": 1.86, "W": 3.01, "O": -1.23}, "charges_of_unlike_sites_e": {"Bi1": 1.78, "Bi2": 1.9, "Bi3": 0.9, "Bi4": 1.87, "Bi5": 1.86, "Bi6": 1.97, "Bi7": 2.01, "Bi8": 1.9, "Bi9": 1.99, "Bi10": 1.87, "Bi11": 1.94, "Bi12": 1.96, "Bi13": 1.95, "Bi14": 1.94, "Bi15": 1.94, "Bi16": 1.99, "Bi17": 1.84, "W1": 3.14, "W2": 2.74, "W3": 3.13, "O1": -1.19, "O2": -1.26, "O3": -1.19, "O4": -1.25, "O5": -1.24, "O6": -1.21, "O7": -1.18, "O8": -1.25, "O9": -1.15, "O10": -1.24, "O11": -1.22, "O12": -1.23, "O13": -1.25, "O14": -1.26, "O15": -1.26, "O16": -1.22, "O17": -1.21, "O18": -1.27, "O19": -1.23, "O20": -1.23, "O21": -1.24, "O22": -1.24, "O23": -1.27, "O24": -1.16, "O25": -1.26, "O26": -1.24, "O27": -1.27, "O28": -1.26, "O29": -1.26, "O30": -1.26, "O31": -1.26, "O32": -1.18, "O33": -1.22}, "mean_basin_volumes_Å3": {"Bi": 21.0, "W": 9.9, "O": 14.2}}, "ground_state": {"method": "r²SCAN+U", "program": "our DFT code", "energy_above_hull_meV_per_atom": 53, "magnetic_order": "ferromagnetic", "kind_of_order_is_decided_in_this_method": false}, "notes_on_the_results": {"notes": ["The remaining notes are on the crystal's structure and ground state.", "The crystal's relaxation moved far from the starting structure.", "The magnetic order is undecided, since the lowest states are too close to rank with confidence. The spins lie 10.2 Å or more apart and hardly couple, so they would be paramagnetic at all but the lowest temperatures.", "The ground state's band edges weren't searched for again with spin–orbit coupling, so its gap with that may be too wide."]}, "run_times": {"this_property": ["Our DFT code, r²SCAN+U single point with Bader charges (53 atoms, 4×4×4 k-mesh, spin-polarised): 11 min on 16 vCPUs (AMD EPYC)."]}}